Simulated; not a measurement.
{"formula": "Sc3Cu2Ag3", "space_group": "P-62m", "property": "electric field gradients and quadrupole couplings", "method": {"name": "r²SCAN", "program": "dft", "known_error": "In our tests on 74 crystals, 83 quadrupole couplings of various elements lay typically 10% from the measured ones, and within 25% four times in five, though small ones can be far off."}, "notes": ["The gradients are for atoms at rest. Vzz is the tensor's principal value of largest size. A coupling is the size of eQVzz/h, for the isotope's tabulated quadrupole moment Q (Stone, IAEA, INDC(NDS)-0833, 2021)."], "caution": "Some of these results are doubtful; see the notes after them.", "values": {"sites": {"Sc": {"Vzz_1e21_V_per_m2": 1.65, "asymmetry": 0.59, "isotope": "45Sc", "quadrupole_coupling_size_MHz": 8.79, "highest_NQR_line_MHz": 1.82}, "Cu": {"Vzz_1e21_V_per_m2": 3.42, "asymmetry": 0.0, "Vzz_axis": "along c", "isotope": "63Cu", "quadrupole_coupling_size_MHz": 18.2, "highest_NQR_line_MHz": 9.09}, "Ag": {"Vzz_1e21_V_per_m2": 12.5, "asymmetry": 0.19}}}, "structure": {"cell": {"a": 7.05, "c": 3.341}, "sites": [["Sc", "3f", 0.4125, 0, 0], ["Cu", "2d", "1/3", "2/3", 0.5], ["Ag", "3g", 0.7652, 0, 0.5]], "relaxed_in": "r²SCAN", "starting_structure": "a calculated one from the Alexandria database"}, "ground_state": {"method": "r²SCAN", "program": "dft", "energy_above_hull_meV_per_atom": 48, "magnetic_order": "none"}, "notes_on_the_results": {"notes": ["By Löwdin's projections, Cu's d orbitals hold 9.68 electrons, and dxy + dx²−y² − (dxz + dyz)/2 − dz² is 0.00, with z along the axis of Vzz. These counts move charge from anions to cations, so they compare only between sites with like neighbours, and to about 0.03 electron. A positive imbalance makes Vzz more positive, but uneven p orbitals, which aren't counted, often outweigh it.", "At Sc and Ag, a coarser mesh of k-points may change the gradient by up to a quarter, or by 0.04 × 10²¹ V/m² where it is small."]}, "run_times": {"this_property": ["r²SCAN single point with electric field gradients (8 atoms, 3,456 k-points): 39 s on 16 vCPUs (Intel Xeon).", "r²SCAN single point with electric field gradients (8 atoms, 1,539 k-points): 34 s on 4 vCPUs (Intel Xeon).", "r²SCAN single point (8 atoms, 735 k-points): 59 s on 4 vCPUs (Intel Xeon).", "Together these used 17 vCPU-minutes."]}}